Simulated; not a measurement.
{"formula": "ZnTi6N4", "space_group": "Cmcm", "property": "Bader charges", "method": {"name": "r²SCAN, with Bader's analysis of the density", "program": "our DFT code", "known_error": "In our tests on over 100 crystals, our DFT code's and VASP's mean charges of an element differed by 0.01 e in the median, and by about 0.3 e at most, in perchlorates, where our DFT code's match a calculation with all the electrons."}, "notes": ["Sites are numbered by element in the order of the structure's list, and are given only where an element's atoms differ by 0.05 e or more.", "A Bader charge is not an oxidation state: in a salt it's usually smaller, and in an alloy it also counts how the atoms share the space.", "Our own script averages the atoms' charges, and gives any maximum of the density on a bond between two like atoms of a non-metal or metalloid to those atoms.", "Electrons between the atoms, as in an electride, count as an atom's unless the density has a maximum there."], "values": {"mean_charges_e": {"Zn": -1.61, "Ti": 1.51, "N": -1.87}, "charges_of_unlike_sites_e": {"Ti1": 1.73, "Ti2": 1.04, "Ti3": 1.7, "Ti4": 1.45}, "mean_basin_volumes_Å3": {"Zn": 20.7, "Ti": 9.4, "N": 11.6}}, "structure": {"cell": {"a": 3.057, "b": 10.205, "c": 15.853}, "sites": [["Zn", "4c", 0, 0.1619, 0.25], ["Ti", "4a", 0, 0, 0], ["Ti", "4c", 0, 0.8605, 0.25], ["Ti", "8f", 0, 0.2791, 0.0792], ["Ti", "8f", 0, 0.464, 0.6474], ["N", "8f", 0, 0.0915, 0.6211], ["N", "8f", 0, 0.3619, 0.5395]], "relaxed_in": "r²SCAN", "starting_structure": "a calculated one from the Alexandria database"}, "ground_state": {"method": "r²SCAN", "program": "our DFT code", "energy_above_hull_meV_per_atom": 25, "magnetic_order": "none"}, "run_times": {"this_property": ["Our DFT code, r²SCAN single point with Bader charges (22 atoms, 384 k-points): 27 s on 16 vCPUs (AMD EPYC)."]}}